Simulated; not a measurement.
{"formula": "Li2TaNbOs2Si2", "space_group": "P-4m2", "property": "refractive index and optical absorption", "method": {"name": "r²SCAN by independent particles, moved to HSE06's gap, without excitons, local fields, phonons or spin–orbit coupling", "program": "dft", "known_error": "In our tests on 54 crystals with direct gaps over 1.2 eV, it missed the refractive index measured below the gap by 3% on average, while Abbe numbers were about a quarter too high, and absorption near the edge was often only half the measured."}, "notes": ["If p, d or f levels of Os form a band edge, spin–orbit coupling mixes them, which can brighten a weak or forbidden transition, though not one that parity forbids.", "The onsets share the error of HSE06's gap. In our tests on 13 compounds of Ru, Rh or Os without moments, to which it gave under 2.3 eV, HSE06's gap was always wider than the measured one, by 0.35 eV on average.", "The remaining notes are on the crystal's structure and ground state.", "In an intermetallic compound, boride, carbide or silicide of a transition metal, the gap in r²SCAN can be too wide as well as too narrow."], "caution": "Some of these results are doubtful; see the notes after them.", "values": {"refractive_index_at_long_wavelengths": 4.26, "electronic_permittivity": 18.1, "refractive_index_at_589_nm": 5.83, "refractive_index_at_589_nm_by_polarisation": {"across c": 5.82, "along c": 5.84}, "birefringence_at_long_wavelengths": 0.002, "birefringence_at_589_nm": 0.014, "abbe_number": null, "onset_of_direct_absorption_at_1_per_μm_eV": 2.19, "onset_above_band_gap_eV": 1.38, "onset_of_direct_absorption_at_10_per_μm_eV": 2.23, "direct_absorption_at_589_nm_per_μm": 0, "efficiency_of_an_ideal_solar_cell_0.5_μm_thick_by_direct_absorption_percent": 4.8}, "structure": {"cell": {"a": 4.274, "c": 6.043}, "sites": [["Li", "2g", 0, 0.5, 0.251], ["Ta", "1a", 0, 0, 0], ["Nb", "1c", 0.5, 0.5, 0.5], ["Os", "2g", 0, 0.5, 0.7506], ["Si", "1b", 0.5, 0.5, 0], ["Si", "1d", 0, 0, 0.5]], "relaxed_in": "r²SCAN", "starting_structure": "a calculated one from the Open Quantum Materials Database"}, "ground_state": {"method": "r²SCAN", "program": "dft", "energy_above_hull_meV_per_atom": 0, "magnetic_order": "none"}, "notes_on_the_results": {"notes": ["Every transition is moved up by 0.43 eV, which makes the least direct gap 2.18 eV, as in HSE06. The band gap in HSE06 is 0.80 eV, and without phonons nothing is absorbed between the two.", "The transition across r²SCAN's least direct gap, at Γ, is weak: its Kane energy 2|p|²/m is 0.13 eV, as a mean over polarisations (0.19 across c and 0.00 along c). That is summed over the 3 transitions within about 0.03 eV of the lowest. The first transition at that point whose mean Kane energy is 1 eV or more lies 0.22 eV higher. But absorption is strong just above that gap, so the transition across the least direct gap doesn't describe the edge.", "Up to 9 eV, the mean ε₂, smoothed by 0.1 eV, has peaks of 30 at 2.5 eV, 23 at 5.3 eV and 13 at 7.4 eV.", "The mean index rises by 0.3340 from 656 to 486 nm, for an Abbe number of 14.5, which doesn't count, since the crystal absorbs at or near those wavelengths.", "Sunlight (AM1.5G) offers 54.2 mA/cm² above the band gap of 0.80 eV, of which a film 500 nm thick on a mirror, with no reflection at its front, absorbs 10.9 by direct transitions. With only the radiative loss of a perfect absorber with that gap, a film's efficiency would be 4.8%. With so indirect a gap a real film also absorbs with a phonon's help, as silicon does, and could be far more efficient.", "Spin–orbit coupling, which is left out, narrows the least direct gap by 0.05 eV, and may move the onsets by as much."]}, "run_times": {"this_property": ["HSE06 single point with band energies (8 atoms, 245 k-points, bands at 9 k-points): 54 s on 16 vCPUs (Intel Xeon).", "r²SCAN single point with independent-particle optics (8 atoms, 256 k-points, 81 bands, k·p interpolation between the k-points): 1.8 min on 4 vCPUs (Intel Xeon).", "r²SCAN single point with independent-particle optics (8 atoms, 256 k-points, 1 k-point for the optics, 33 empty bands): 15 s on 4 vCPUs (Intel Xeon).", "Together these used 22 vCPU-minutes."]}}